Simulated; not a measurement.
{"material": "amorphous SiO₂/largely crystalline HfO₂ with an oxide layer of 50% W and 50% Yb, at 10.9×10¹⁴ cations/cm²", "family": "thinner and thicker dipole layers between amorphous silica and largely crystalline hafnia", "design": {"dopant": "Yb", "codopant": "W", "share": 50, "cations": 12}, "added_cations_1e14_per_cm2": {"W": 5.44, "Yb": 5.44}, "method": "Learned potentials made this structure. NEP89 quenched the two films, and PET-MAD relaxed them, and then, with every mass set to 25 u, melted the middle of the stack at 5000 K, held it at 3200 K for 4.5 ps, cooled it to 1400 K in 9 ps and then to 100 K, and relaxed it. r²SCAN in VASP at 420 eV (PAW, Γ point, dipole correction) then relaxed it for up to 12 steps, towards 0.12 eV/Å. Atoms tagged 0 stayed where the potentials put them, and those tagged 2 moved as one body. A threshold shift is the vacuum step of a blank, which is the same stack with a layer of HfO₂, less this stack's. The learned potential is poor for open 4f shells, so it melted Lu in place of Yb, and only the DFT relaxation tells the two apart. There Yb is trivalent, with its 4f electrons held in the core, so their levels are left out of the gap. Our DFT code has no PAW file of Eu, Gd or Yb with 4f in the core, so VASP calculated these cells. The undoped ones are our DFT code's. The blank's layer has as many cations as this one. What HSE06 adds to the blank is taken from a blank with eight. No cell was tested for whether bonds still join the silica to the hafnia.", "check_against_measurements": "At this dose the method failed its check. With La, Al and Y, mean shifts from the blank were 0.37 V off, where predicting no shift gives 0.29, though the three came out in the measured order. From the stack with no layer, which wasn't the check's zero, they were 0.20 V off. The measured values were interpolated or scaled from other doses, and the other elements and quantities are unchecked at this one. No measured shift was compared for W. No measured shift was compared for Yb.", "limits": "There is no silicon channel, gate metal or fixed charge, and the layer was put at the interface by hand. The potentials have no explicit long-range electrostatics. PET-MAD's energies favour large dipoles more than r²SCAN's do, so it probably exaggerates differences between layers. The slab's free faces can set its gap. The melt's height is fixed by an assumed volume for each oxide, which the added thickness mostly repeats.", "note": "This is one small glass. Its step scatters from glass to glass by 0.6 to 1.2 V, depending on the layer, so only the mean of many is a prediction. A state's shares are of its weight inside VASP's PAW spheres, and another division would give other shares.", "zero_of_the_shifts": "The blank only adds HfO₂ to HfO₂, which should shift nothing, yet its vacuum step lies 0.41 ± 0.05 V from that of the stack with no layer, for an unknown cause. So the zero of these shifts is unsure by about that much, and those from the blank were mostly more negative than the measured ones. This layer's mean shift is negative from the blank and positive from the stack with no layer, so the calculation doesn't show which way it moves a threshold.", "threshold_shift_of_all_cells_V": {"mean": -0.281, "standard_error": 0.092, "cells": 128, "mean_from_the_stack_with_no_layer": 0.129}, "r2SCAN": {"vacuum_step_hafnia_less_silica_eV": -0.015, "slab_gap_eV": 2.489, "highest_filled_state_shares": {"Si": 0.0, "O": 0.91, "Hf": 0.08, "W": 0.0, "Yb": 0.01}, "lowest_empty_state_shares": {"Si": 0.0, "O": 0.21, "Hf": 0.03, "W": 0.68, "Yb": 0.08}, "threshold_shift_V": -1.489, "largest_force_left_eV_per_angstrom": 0.295, "dopants": {"W": {"effective_coordination_number": 4.14, "oxygen_bond_angstrom": 1.816, "share_of_its_oxygens_on_Si": 0.16, "share_of_its_oxygens_on_Hf": 0.32}, "Yb": {"effective_coordination_number": 5.6, "oxygen_bond_angstrom": 2.218, "share_of_its_oxygens_on_Si": 0.34, "share_of_its_oxygens_on_Hf": 0.34}}, "Si_O_Si_bridges": 42, "oxygens_on_one_Si": 12, "O_O_bonds": 0}, "structure_from_the_learned_potentials": {"cell_angstrom": [10.5, 10.5, 32.0], "elements": "Si O Si O O O O O O Si O O Si O O O Si O O O Si O O O Si O O O O O Si O Si Si Si Si Si Si O O O O O Si Si O O O Si O O Si O Si Si O O Si O Si O O O O Si O O O O O Si O O Hf O O O O O O O O Hf Hf O Hf O O Hf O O O O O O O O O Hf Hf Hf Hf Hf Hf Hf O Hf O O O O O Hf Hf Hf Hf O O O Hf O O O Hf O O O Hf O O O O O Hf Hf O O O O Hf O Hf O O O O W O O W O O O O O O O Yb O O O O O W O O W O O O O Yb W O W Yb Yb O Yb O O Yb O", "tags": "001010011000010001111111000001010000111000110110110101100110010001101110211221221112112121212112221212111221111211212211222211222212122112121221111111111111111111111111111111111111111", "positions_angstrom": [[4.132, 8.754, 6.19], [2.688, 8.373, 5.488], [7.068, 8.052, 14.271], [7.721, 10.191, 6.551], [7.139, 0.244, 12.228], [3.812, 10.216, 6.798], [1.936, 1.716, 6.308], [4.584, 2.074, 10.558], [3.544, 8.766, 12.568], [5.612, 3.394, 6.902], [0.353, 2.418, 8.398], [10.269, 0.332, 6.904], [8.254, 7.881, 8.725], [9.374, 3.022, 10.599], [8.756, 3.938, 8.16], [3.432, 5.638, 8.608], [9.342, 2.672, 8.992], [2.057, 2.531, 10.965], [0.764, 8.324, 13.911], [6.793, 3.037, 10.816], [4.138, 7.716, 13.628], [4.755, 4.741, 10.744], [9.482, 0.885, 13.319], [1.448, 6.063, 10.082], [0.407, 1.832, 6.86], [3.043, 1.366, 8.578], [9.001, 9.326, 8.708], [4.945, 4.82, 6.479], [0.233, 7.231, 5.81], [1.227, 8.736, 11.322], [9.237, 6.753, 6.248], [3.38, 7.987, 10.062], [8.638, 3.799, 6.534], [2.546, 6.866, 9.233], [3.883, 5.871, 7.053], [1.753, 7.31, 6.335], [0.169, 8.27, 12.438], [8.109, 3.553, 11.618], [3.018, 0.059, 10.819], [9.83, 2.774, 6.033], [2.514, 5.866, 6.158], [5.71, 3.415, 8.506], [9.336, 9.151, 12.121], [10.234, 2.123, 13.994], [7.04, 8.724, 6.332], [7.536, 7.171, 12.964], [5.208, 7.437, 17.704], [8.46, 1.379, 8.514], [5.398, 3.417, 10.074], [5.502, 8.41, 14.138], [4.424, 7.41, 7.078], [8.445, 6.73, 11.7], [5.634, 8.903, 5.528], [4.135, 4.916, 12.275], [8.437, 10.209, 12.965], [9.16, 6.843, 7.871], [8.917, 5.226, 5.82], [3.053, 1.532, 10.184], [8.041, 7.376, 10.254], [3.354, 1.25, 7.009], [6.888, 8.104, 7.854], [8.305, 5.127, 11.49], [7.098, 3.296, 6.237], [4.581, 2.198, 6.498], [8.854, 0.055, 7.664], [7.18, 7.343, 15.729], [4.62, 3.58, 13.033], [1.863, 7.658, 7.955], [3.096, 7.478, 14.828], [4.582, 6.332, 12.885], [2.802, 9.008, 11.179], [8.114, 7.74, 5.585], [9.304, 1.551, 26.458], [6.967, 1.604, 21.297], [5.635, 1.926, 22.685], [6.495, 1.549, 26.508], [9.305, 5.053, 26.455], [0.032, 5.352, 22.135], [1.565, 3.3, 24.696], [4.06, 8.55, 26.459], [8.009, 8.503, 22.866], [2.802, 5.189, 22.924], [1.498, 6.718, 22.27], [0.099, 10.298, 26.084], [8.206, 3.282, 20.813], [4.252, 3.173, 22.346], [4.055, 1.556, 26.454], [0.239, 3.216, 17.491], [7.932, 1.55, 24.985], [3.66, 8.852, 19.647], [4.096, 6.799, 24.499], [2.88, 8.258, 22.851], [9.311, 8.552, 26.458], [2.801, 1.796, 22.784], [7.797, 6.866, 20.805], [4.052, 5.053, 26.459], [6.494, 5.049, 26.509], [4.09, 3.307, 24.499], [3.526, 6.959, 18.865], [5.349, 6.8, 26.084], [7.173, 8.839, 20.991], [2.684, 5.051, 24.983], [9.499, 3.349, 22.307], [8.954, 6.705, 22.414], [3.85, 9.658, 21.493], [6.815, 3.3, 24.695], [0.102, 6.8, 26.08], [8.112, 4.952, 22.892], [8.627, 10.319, 21.056], [8.239, 1.718, 22.885], [5.853, 10.324, 21.221], [9.341, 3.299, 24.501], [4.2, 3.665, 19.043], [1.777, 1.614, 20.915], [7.932, 5.05, 24.984], [4.392, 6.528, 22.456], [9.344, 10.299, 24.5], [1.246, 5.051, 26.506], [5.62, 3.068, 20.324], [10.089, 10.215, 22.391], [1.245, 1.549, 26.512], [6.501, 8.552, 26.51], [6.818, 10.299, 24.692], [5.345, 3.3, 26.082], [4.891, 5.492, 19.456], [0.428, 3.281, 20.348], [6.82, 6.802, 24.698], [5.352, 10.298, 26.083], [1.568, 10.301, 24.696], [4.095, 10.297, 24.501], [0.031, 8.089, 22.238], [9.345, 6.802, 24.498], [5.758, 0.085, 16.954], [2.688, 8.551, 24.985], [2.681, 1.551, 24.985], [0.179, 1.668, 22.278], [3.042, 3.328, 20.61], [1.571, 6.802, 24.69], [7.468, 2.997, 17.27], [0.095, 3.299, 26.085], [2.411, 7.649, 17.375], [7.937, 8.55, 24.986], [1.252, 8.549, 26.507], [5.465, 4.96, 22.196], [10.058, 6.769, 12.056], [7.963, 9.401, 14.32], [0.704, 4.262, 18.829], [1.601, 1.051, 18.743], [7.779, 3.028, 13.092], [4.211, 1.64, 15.772], [1.064, 1.603, 14.759], [9.3, 2.608, 15.272], [8.85, 0.378, 17.109], [4.102, 1.14, 13.95], [7.358, 4.903, 15.402], [7.097, 1.186, 19.179], [3.644, 0.826, 20.411], [0.493, 1.014, 16.861], [7.333, 8.994, 18.869], [3.219, 3.042, 15.48], [0.37, 6.58, 15.965], [5.316, 8.023, 21.62], [3.039, 0.392, 16.299], [1.426, 7.9, 15.755], [10.15, 5.6, 18.966], [2.52, 4.777, 12.46], [6.289, 6.194, 16.959], [4.385, 2.155, 17.666], [5.094, 4.924, 16.727], [2.828, 6.641, 20.814], [6.107, 2.133, 15.071], [3.491, 0.131, 18.429], [7.294, 0.017, 17.911], [7.328, 5.644, 18.253], [7.571, 3.179, 15.582], [5.886, 1.804, 12.774], [2.508, 2.712, 13.378], [2.431, 4.921, 18.523], [6.874, 4.928, 20.396], [1.469, 10.167, 21.467], [0.677, 9.408, 16.376], [0.856, 4.481, 11.222], [0.27, 3.293, 13.023]]}, "structure_after_r2SCAN": {"cell_angstrom": [10.5, 10.5, 32.0], "elements": "Si O Si O O O O O O Si O O Si O O O Si O O O Si O O O Si O O O O O Si O Si Si Si Si Si Si O O O O O Si Si O O O Si O O Si O Si Si O O Si O Si O O O O Si O O O O O Si O O Hf O O O O O O O O Hf Hf O Hf O O Hf O O O O O O O O O Hf Hf Hf Hf Hf Hf Hf O Hf O O O O O Hf Hf Hf Hf O O O Hf O O O Hf O O O Hf O O O O O Hf Hf O O O O Hf O Hf O O O O W O O W O O O O O O O Yb O O O O O W O O W O O O O Yb W O W Yb Yb O Yb O O Yb O", "tags": "001010011000010001111111000001010000111000110110110101100110010001101110211221221112112121212112221212111221111211212211222211222212122112121221111111111111111111111111111111111111111", "positions_angstrom": [[4.132, 8.754, 6.19], [2.688, 8.373, 5.488], [7.321, 8.051, 14.292], [7.721, 10.191, 6.551], [7.372, 0.235, 12.13], [3.812, 10.216, 6.798], [1.936, 1.716, 6.308], [4.714, 1.998, 10.527], [3.911, 8.742, 12.496], [5.612, 3.394, 6.902], [0.353, 2.418, 8.398], [10.269, 0.332, 6.904], [8.254, 7.881, 8.725], [9.453, 3.037, 10.587], [8.756, 3.938, 8.16], [3.432, 5.638, 8.608], [9.342, 2.672, 8.992], [2.217, 2.503, 10.95], [0.858, 8.108, 14.001], [6.904, 2.993, 10.782], [4.412, 7.669, 13.589], [4.875, 4.718, 10.69], [9.65, 0.922, 13.288], [1.468, 6.07, 10.094], [0.407, 1.832, 6.86], [3.043, 1.366, 8.578], [9.001, 9.326, 8.708], [4.945, 4.82, 6.479], [0.233, 7.231, 5.81], [1.461, 8.63, 11.48], [9.237, 6.753, 6.248], [3.462, 7.948, 10.02], [8.638, 3.799, 6.534], [2.546, 6.866, 9.233], [3.883, 5.871, 7.053], [1.753, 7.31, 6.335], [0.323, 8.16, 12.507], [8.194, 3.568, 11.588], [3.129, 0.002, 10.798], [9.83, 2.774, 6.033], [2.514, 5.866, 6.158], [5.71, 3.415, 8.506], [9.568, 9.136, 12.164], [10.479, 2.111, 13.954], [7.04, 8.724, 6.332], [7.698, 7.218, 12.941], [5.703, 7.323, 17.541], [8.46, 1.379, 8.514], [5.496, 3.371, 10.072], [5.73, 8.302, 14.257], [4.424, 7.41, 7.078], [8.541, 6.723, 11.67], [5.634, 8.903, 5.528], [4.341, 4.898, 12.243], [8.64, 10.217, 12.932], [9.16, 6.843, 7.871], [8.917, 5.226, 5.82], [3.171, 1.473, 10.181], [8.088, 7.395, 10.255], [3.354, 1.25, 7.009], [6.888, 8.104, 7.854], [8.285, 5.141, 11.446], [7.098, 3.296, 6.237], [4.581, 2.198, 6.498], [8.854, 0.055, 7.664], [7.648, 7.301, 15.677], [4.851, 3.555, 12.969], [1.863, 7.658, 7.955], [3.297, 7.38, 14.7], [4.852, 6.299, 12.825], [3.0, 8.954, 11.203], [8.114, 7.74, 5.585], [10.023, 1.417, 26.092], [7.664, 1.478, 20.964], [6.352, 1.82, 22.344], [7.214, 1.415, 26.142], [10.024, 4.92, 26.089], [0.672, 5.233, 21.87], [2.284, 3.166, 24.33], [4.78, 8.416, 26.093], [8.745, 8.452, 22.514], [3.466, 5.046, 22.575], [2.098, 6.62, 22.072], [0.818, 10.164, 25.718], [8.892, 3.133, 20.493], [4.942, 3.041, 22.024], [4.774, 1.422, 26.088], [0.821, 3.105, 17.308], [8.652, 1.417, 24.619], [4.361, 8.67, 19.589], [4.816, 6.665, 24.133], [3.563, 8.127, 22.511], [10.03, 8.418, 26.092], [3.562, 1.558, 22.464], [8.442, 6.78, 20.506], [4.772, 4.92, 26.093], [7.213, 4.915, 26.143], [4.809, 3.173, 24.133], [4.033, 6.896, 18.712], [6.068, 6.666, 25.718], [7.811, 8.723, 20.686], [3.403, 4.918, 24.617], [10.207, 3.236, 21.977], [9.62, 6.621, 22.078], [4.622, 9.648, 21.408], [7.534, 3.167, 24.329], [0.821, 6.666, 25.714], [8.764, 4.841, 22.486], [9.236, 10.227, 20.642], [8.959, 1.528, 22.529], [6.541, 10.228, 20.953], [10.06, 3.165, 24.135], [4.887, 3.681, 18.812], [2.412, 1.457, 20.65], [8.651, 4.917, 24.618], [4.993, 6.359, 21.948], [10.063, 10.165, 24.134], [1.965, 4.917, 26.14], [6.286, 3.031, 20.044], [10.665, 10.129, 22.042], [1.964, 1.415, 26.146], [7.221, 8.418, 26.144], [7.538, 10.166, 24.326], [6.064, 3.167, 25.716], [5.411, 5.545, 19.617], [1.105, 3.192, 20.143], [7.539, 6.668, 24.332], [6.071, 10.165, 25.717], [2.288, 10.167, 24.33], [4.814, 10.163, 24.135], [0.669, 7.981, 21.91], [10.064, 6.668, 24.132], [6.041, -0.109, 16.743], [3.407, 8.418, 24.618], [3.4, 1.417, 24.619], [0.863, 1.575, 22.028], [3.699, 3.175, 20.305], [2.29, 6.668, 24.324], [7.68, 2.941, 17.048], [0.814, 3.165, 25.719], [2.946, 7.854, 17.3], [8.656, 8.417, 24.62], [1.971, 8.415, 26.141], [6.128, 4.809, 22.072], [10.149, 6.717, 12.02], [8.119, 9.458, 14.295], [1.336, 4.188, 18.622], [2.082, 0.854, 18.611], [7.919, 3.019, 13.058], [4.496, 1.542, 15.697], [1.304, 1.533, 14.674], [9.581, 2.76, 15.157], [9.19, 0.365, 16.77], [4.271, 1.099, 13.812], [7.435, 4.885, 15.211], [7.495, 1.063, 18.859], [4.262, 0.634, 20.126], [0.924, 0.897, 16.807], [7.841, 8.872, 18.564], [3.527, 2.991, 15.42], [0.865, 6.402, 16.187], [6.047, 7.956, 21.526], [3.282, 0.299, 16.178], [1.745, 7.82, 15.78], [10.745, 5.498, 18.802], [2.73, 4.763, 12.419], [6.778, 6.05, 16.864], [4.804, 2.042, 17.501], [5.523, 4.737, 16.965], [3.224, 6.527, 20.509], [6.368, 1.988, 14.913], [3.928, -0.201, 18.253], [7.668, -0.121, 17.595], [7.875, 5.594, 18.137], [7.789, 3.142, 15.358], [6.028, 1.716, 12.686], [2.75, 2.704, 13.403], [3.05, 4.876, 18.267], [7.547, 4.807, 20.364], [2.0, 10.058, 21.183], [0.916, 9.291, 16.388], [1.063, 4.391, 11.201], [0.532, 3.265, 12.979]]}, "run_times": ["melt and quench of 2 cells with the learned potential PET-MAD, 64 runs (183 atoms): 2,363 to 5,221 s each on 4 vCPUs (AMD EPYC, Intel Xeon).", "r²SCAN relaxation in VASP, 128 runs (183 atoms): 1,918 to 6,652 s each on 16 vCPUs (AMD EPYC, Intel Xeon).", "HSE06 single point in VASP, 4 runs (183 atoms): 1,917 to 3,871 s each on 16 vCPUs (AMD EPYC)."]}